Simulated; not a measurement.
{"formula": "C4H10HgS2", "space_group": "C2/c", "property": "band gap", "method": {"name": "HSE06, without phonons or spin–orbit coupling, but for the values that name the coupling", "program": "dft", "known_error": ""}, "notes": ["The change that spin–orbit coupling makes to the gap is from HSE06 made self-consistent with it.", "Coordinates of k are in the reciprocal axes of the conventional cell."], "structure": {"cell": {"a": 7.278, "b": 4.241, "c": 23.1, "beta": 94.86}, "sites": [["Hg", "4e", 0, 0.1673, 0.25], ["C", "8f", 0.1087, 0.0467, 0.6187], ["C", "8f", 0.2001, 0.0337, 0.0639], ["H", "8f", 0.0349, 0.0295, 0.3848], ["H", "8f", 0.1113, 0.3003, 0.6271], ["H", "8f", 0.1325, 0.0941, 0.5269], ["H", "8f", 0.154, 0.469, 0.4324], ["H", "8f", 0.191, 0.2859, 0.0543], ["S", "8f", 0.227, 0.1475, 0.1822]], "relaxed_in": "r²SCAN+rVV10", "starting_structure": "a measured one from the Crystallography Open Database"}, "values": {"band_gap_eV": 3.95, "gap_type": "indirect", "valence_top_at": "zone-boundary point k = (0.5, 0.5, 0)", "conduction_bottom_at": "Γ", "least_direct_gap_eV": 4.04, "least_direct_gap_at": "Γ", "band_gap_with_spin_orbit_eV": 3.95, "least_direct_gap_with_spin_orbit_eV": 4.04}, "ground_state": {"method": "r²SCAN+rVV10", "program": "dft", "energy_above_hull_meV_per_atom": 56, "band_gap_eV": 3.13, "band_gap_with_spin_orbit_eV": 3.13, "magnetic_order": "none"}, "notes_on_the_results": {"notes": ["The remaining notes are on the crystal's structure and ground state.", "Its volume ends 9% smaller and its cell's b ends 10% shorter than in the measured structure from which it began. The calculation leaves out thermal and zero-point expansion."]}, "run_times": {"this_property": ["HSE06 single point with band energies (34 atoms, 21 k-points, bands at 3 k-points): 12 s on 16 vCPUs (AMD EPYC).", "HSE06 single point (34 atoms, 16 k-points): 12 s on 16 vCPUs (AMD EPYC).", "HSE06+SOC single point (34 atoms, 16 k-points): 2.0 min on 16 vCPUs (AMD EPYC).", "Together these used 38 vCPU-minutes."]}}